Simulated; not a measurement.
{"reaction": "Ti(SiH3)(NMe2)3 → Ti(SiH3)(NMe2)2 + NMe2", "what": "Loss of NMe2 from tris(dimethylamido)(silyl)titanium as a radical, in the gas", "ligands": {"SiH3": "silyl", "NMe2": "dimethylamido"}, "about": "Each species is calculated as one uncharged molecule in vacuum, in its lowest form found, whatever its form in a real solid, liquid or vapour. Molecules are chosen to fill series, and some have never been made.", "series": ["Loss of NMe2 from M(SiH3)(NMe2)3 as a radical, in the gas", "Loss of X from Ti(SiH3)X3 as a radical, in the gas", "Loss of NMe2 from Ti(NMe2)3Z as a radical, in the gas"], "method": {"program": "The DFT code, in Gaussian basis sets, with all electrons and scalar relativity (X2C).", "structures": "Shapes, conformers and spins were searched with the learned potential OrbMol-v2. The lowest few of each spin were then relaxed in PBE0-D3(BJ), which also gave the harmonic vibrations. That used x2c-TZVPPall on C and H, and the energies' basis on other atoms.", "energies": "Single points on those structures, each with a search for lower electronic states, in x2c-TZVPPall (quadruple zeta from K on) with added diffuse functions, and with no counterpoise correction. Open shells are unrestricted, and so is a singlet where that lowers it. Each species has the spin that is lowest in ωB97M-V, which is the main method. ωB97M(2) is a double hybrid. Its second-order term can fail badly for a partly filled d shell, above all in the first row.", "CCSD(T)": "On restricted Hartree–Fock orbitals, in x2c-TZVPPall, plus MP2's change on going to x2c-QZVPPall with added diffuse functions. Hf to Hg instead have cc-pwCVTZ-PP and cc-pwCVQZ-PP, with core potentials. The valence is correlated, with any shells just under it, and the rest is frozen. It isn't extrapolated to a complete basis.", "thermal_terms": "An ideal gas at 1 bar, of rigid rotors with PBE0-D3(BJ)'s unscaled harmonic vibrations. The entropy of modes under about 100 cm⁻¹ is damped by Grimme's formula. Only one conformer counts, so entropies and free energies of floppy molecules are rough. All the methods share these terms, and the spin–orbit shift.", "charges_and_bond_orders": "Intrinsic charges and spin populations come from the DFT code's own form of intrinsic atomic orbitals, and bond orders are Wiberg–Mayer indices in similar orbitals.", "spin_orbit_coupling": "Only degenerate radicals' first-order lowering is counted, from their PBE0 orbitals, or for a free atom from the DFT code's built-in PBE atom."}, "check_against_measurements": "This reaction counts as unchecked, as the check had too few cases like it. On 30 measured transition metals' bond enthalpies (nearly all to F, Cl or methyl, and none of them to Zr or Hf), ωB97M-V is off by a mean of 18 kJ/mol (4.8%), and passes the marks that were set beforehand.", "check_of_the_search": "Of 139 random reactions that were searched again, with 2.5 times the effort and other random starts, 0 of 263 species and 2 of 32 saddles came out over 4 kJ/mol lower. The largest fall in a barrier was 41 kJ/mol (13%). The reaction enthalpies moved by a mean of 0.1 kJ/mol (0.04%). That leaves out 1 whose repeat hadn't ended.", "doubts": ["Some of these results are doubtful; see the notes after them."], "products_less_reactants": {"enthalpy_at_298_K_kJ_per_mol": {"ωB97M-V": 339.7, "PBE0-D3(BJ)": 337.8, "r²SCAN-D4": 349.1, "ωB97M(2)": 372.0, "CCSD(T)": 379.0}, "agreement": "The 5 values agree on its sign. They span 41 kJ/mol, or 12% of ωB97M-V's.", "its_parts_kJ_per_mol": {"ωB97M-V electronic energy": 352.2, "spin–orbit shift": 0.0, "PBE0-D3(BJ) zero-point energy": -16.3, "heating to 298 K": 3.8}, "PBE0-D3(BJ)_entropy_at_298_K_J_per_mol_K": 217, "ωB97M-V_Gibbs_energy_at_1_bar_kJ_per_mol": {"298 K": 275, "500 K": 232, "700 K": 190}, "D3(BJ)_dispersion's_part_of_PBE0's_value_kJ_per_mol": 24.6}, "the_broken_bond_in_PBE0-D3(BJ)": {"ligand": "NMe2", "distances_Å": {"Ti–N": 1.878}, "bond_order": 1.04, "relaxed_force_constant_N_per_m": 326, "ligand's_intrinsic_charge_e": -0.26, "ligand's_Bader_charge_e": -0.48, "electronic_energy_to_part_the_unrelaxed_fragments_kJ_per_mol": 370, "their_relaxation_afterwards_kJ_per_mol": {"the rest": -19, "the ligand": -2}}, "ceilings_on_the_rate": {"method": "A rough ceiling, as no path was searched: the equilibrium constant, times the rate at which the two products would rejoin if every collision of hard spheres 5 Å across did so, and at most kT/h. A barrier to rejoining, a change of spin or the need to line up makes the real rate lower, perhaps by powers of ten. It's the forward rate alone, in the high-pressure limit, so a small molecule at a reactor's pressure can be far slower, and a surface far faster. The rates aren't checked against measurements, and an error of 10 kJ/mol changes one 8-fold at 300 °C. The methods share their entropies, whose error can be tenfold too, and isn't in the spread.", "200 °C": {"log10_of_the_rate_per_s": {"ωB97M-V": -16.4, "PBE0-D3(BJ)": -16.2, "r²SCAN-D4": -17.5, "ωB97M(2)": -20.0, "CCSD(T)": -20.8}, "spread_across_methods_in_powers_of_ten": 4.5, "in_ωB97M-V": {"set_by": "the products' parting", "ΔH_kJ_per_mol": 338, "log10_of_the_prefactor_of_exp(−ΔH/RT)_per_s": 20.9}}, "300 °C": {"log10_of_the_rate_per_s": {"ωB97M-V": -10.0, "PBE0-D3(BJ)": -9.8, "r²SCAN-D4": -10.8, "ωB97M(2)": -12.9, "CCSD(T)": -13.5}, "spread_across_methods_in_powers_of_ten": 3.8, "in_ωB97M-V": {"set_by": "the products' parting", "ΔH_kJ_per_mol": 337, "log10_of_the_prefactor_of_exp(−ΔH/RT)_per_s": 20.8}}, "400 °C": {"log10_of_the_rate_per_s": {"ωB97M-V": -5.4, "PBE0-D3(BJ)": -5.3, "r²SCAN-D4": -6.2, "ωB97M(2)": -7.9, "CCSD(T)": -8.5}, "spread_across_methods_in_powers_of_ten": 3.2, "in_ωB97M-V": {"set_by": "the products' parting", "ΔH_kJ_per_mol": 336, "log10_of_the_prefactor_of_exp(−ΔH/RT)_per_s": 20.7}}}, "species": [{"species": "Ti(SiH3)(NMe2)3", "name": "tris(dimethylamido)(silyl)titanium", "formula": "C6H21N3SiTi", "spin": "singlet", "starts_relaxed": {"by the learned potential": 32, "by DFT, until clearly higher": 1}, "in_PBE0-D3(BJ)": {"bonds_to_the_centre": [{"ligand": "SiH3", "count": 1, "distances_Å": {"Ti–Si": 2.607}, "bond_order": 0.78, "relaxed_force_constant_N_per_m": 101, "ligand's_intrinsic_charge_e": -0.41}, {"ligand": "NMe2", "count": 3, "distances_Å": {"Ti–N": 1.878}, "bond_order": 1.04, "relaxed_force_constant_N_per_m": 326, "ligand's_intrinsic_charge_e": -0.26}], "angles_degrees": {"N–Ti–N": [114], "N–Ti–Si": [104, 105]}, "centre's_charge_e": {"intrinsic": 1.17, "Bader": 1.93}, "dipole_moment_D": 3.79, "highest_filled_level_eV": -6.25, "orbital_gap_eV": 5.43, "zero_point_energy_kJ_per_mol": 707.0, "entropy_at_298_K_J_per_mol_K": 568, "strongest_harmonic_infrared_bands_[cm⁻¹,km/mol]": [[854, 318], [984, 371], [2132, 406], [2984, 572], [3027, 166]], "atoms_Å": "Ti 0.000 0.000 0.000; Si -1.437 -1.029 1.917; H -1.384 -0.260 3.204; H -2.901 -1.130 1.601; H -1.040 -2.425 2.299; C 2.102 -1.754 0.571; N 1.774 -0.348 0.507; C 2.862 0.505 0.899; H 2.918 -2.012 -0.118; H 2.407 -2.049 1.583; H 1.234 -2.370 0.311; H 2.576 1.554 0.820; H 3.174 0.310 1.933; H 3.739 0.349 0.257; C 0.126 -1.839 -2.420; N -0.545 -0.918 -1.544; C -1.930 -0.706 -1.895; H 1.169 -1.959 -2.128; H -0.351 -2.829 -2.406; H 0.109 -1.483 -3.459; H -2.495 -1.646 -1.883; H -2.416 -0.037 -1.176; H -2.032 -0.260 -2.894; C -1.135 2.660 -0.946; N -0.451 1.823 0.001; C -0.092 2.516 1.217; H -0.515 3.519 -1.236; H -1.374 2.103 -1.851; H -2.070 3.058 -0.529; H 0.383 1.832 1.930; H -0.976 2.930 1.717; H 0.607 3.341 1.023"}}, {"species": "Ti(SiH3)(NMe2)2", "name": "bis(dimethylamido)(silyl)titanium", "formula": "C4H15N2SiTi", "spin": "doublet", "⟨S²⟩_in_ωB97M-V": 0.756, "starts_relaxed": {"by the learned potential": 32, "by DFT, until clearly higher": 3}, "in_PBE0-D3(BJ)": {"bonds_to_the_centre": [{"ligand": "SiH3", "count": 1, "distances_Å": {"Ti–Si": 2.682}, "bond_order": 0.78, "relaxed_force_constant_N_per_m": 93, "ligand's_intrinsic_charge_e": -0.45}, {"ligand": "NMe2", "count": 2, "distances_Å": {"Ti–N": 1.885}, "bond_order": 1.04, "relaxed_force_constant_N_per_m": 326, "ligand's_intrinsic_charge_e": -0.3}], "angles_degrees": {"N–Ti–N": [123], "N–Ti–Si": [118, 119]}, "centre's_charge_e": {"intrinsic": 1.05, "Bader": 1.61}, "centre's_intrinsic_spin_population": 1.14, "dipole_moment_D": 3.73, "highest_filled_level_eV": -5.37, "orbital_gap_eV": 3.91, "zero_point_energy_kJ_per_mol": 488.0, "entropy_at_298_K_J_per_mol_K": 506, "strongest_harmonic_infrared_bands_[cm⁻¹,km/mol]": [[848, 309], [976, 222], [2137, 207], [2145, 132], [2982, 365]], "atoms_Å": "Ti 0.000 0.000 0.000; Si -2.185 0.051 1.553; H -2.926 1.353 1.494; H -3.217 -0.995 1.259; H -1.874 -0.126 3.010; C 0.735 2.535 0.937; N 1.117 1.518 -0.015; C 2.278 1.866 -0.786; H 1.533 2.728 1.667; H 0.488 3.483 0.441; H -0.155 2.227 1.501; H 2.521 1.079 -1.502; H 2.118 2.792 -1.355; H 3.157 2.021 -0.145; C 1.418 -1.807 -1.954; N 0.296 -1.494 -1.111; C -0.735 -2.504 -1.138; H 2.182 -1.030 -1.892; H 1.887 -2.755 -1.661; H 1.118 -1.899 -3.007; H -0.357 -3.477 -0.796; H -1.568 -2.228 -0.483; H -1.143 -2.636 -2.149"}}, {"species": "NMe2", "name": "dimethylaminyl radical", "formula": "C2H6N", "smiles": "C[N]C", "spin": "doublet", "⟨S²⟩_in_ωB97M-V": 0.754}], "notes_on_the_results": {"doubts": ["ωB97M-V's reaction energy is 39 kJ/mol below CCSD(T)'s 391 (both electronic), so the main value is unsure."]}, "run_times": ["search over shapes, conformers and spins, with the learned potential OrbMol-v2, 3 runs (9 to 32 atoms): 11 to 430 s each on 4 vCPUs (AMD EPYC).", "PBE0-D3(BJ) relaxations and vibrations, in the DFT code (32 atoms): 371 s on 16 vCPUs (AMD EPYC).", "single points in four functionals, with PBE0's charges and bond orders, in the DFT code (32 atoms): 722 s on 16 vCPUs (Intel Xeon).", "PBE0-D3(BJ) relaxations and vibrations, in the DFT code (23 atoms): 1,391 s on 8 vCPUs (AMD EPYC).", "single points in four functionals, with PBE0's charges and bond orders, in the DFT code (23 atoms): 458 s on 8 vCPUs (AMD EPYC).", "PBE0-D3(BJ) relaxations and vibrations, in the DFT code (9 atoms): 16 s on 4 vCPUs (AMD EPYC).", "single points in four functionals, with PBE0's charges and bond orders, in the DFT code (9 atoms): 31 s on 4 vCPUs (AMD EPYC).", "CCSD(T) in a triple-zeta basis, and MP2 in a quadruple-zeta one, in the DFT code, 2 runs (23 to 32 atoms): 81 to 99 s each on one H200.", "CCSD(T) in a triple-zeta basis, and MP2 in a quadruple-zeta one, in the DFT code (9 atoms): 28 s on 8 vCPUs (AMD EPYC).", "PBE0-D3(BJ) single points of the two unrelaxed fragments, in the DFT code (23 atoms): 27 s on 8 vCPUs (AMD EPYC)."]}